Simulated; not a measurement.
{"material": "amorphous SiO₂/largely crystalline HfO₂ with an oxide layer of 50% Dy and 50% Pa", "family": "dipole layers between amorphous silica and largely crystalline hafnia", "design": {"dopant": "Dy", "codopant": "Pa", "share": 50}, "added_cations_1e14_per_cm2": {"Dy": 3.63, "Pa": 3.63}, "method": "Learned potentials made this structure. NEP89 quenched the two films, and PET-MAD relaxed them, and then, with every mass set to 25 u, melted the middle of the stack at 5000 K, held it at 3200 K for 4.5 ps, cooled it to 1400 K in 9 ps and then to 100 K, and relaxed it. r²SCAN in our DFT code at 500 eV (PAW, Γ point, dipole correction) then relaxed it for up to 12 steps, towards 0.12 eV/Å. Atoms tagged 0 stayed where the potentials put them, and those tagged 2 moved as one body. The undoped stacks' and crystalline oxides' values were calculated beforehand in our DFT code, with the same PAW files. A threshold shift is the vacuum step of a blank, which is the same stack with a layer of HfO₂, less this stack's. The learned potential is poor for open 4f shells, so it melted Y in place of Dy, and only the DFT relaxation tells the two apart. There Dy is trivalent, with its 4f electrons held in the core, so their levels are left out of the gap.", "check_against_measurements": "This method missed its check: for six elements, differences between mean shifts were 0.32 V off, where 0.25 was allowed and predicting no change gives 0.44. That supports a large change's direction, and not its size. The other quantities are unchecked. Measured with Dy alone, in other stacks: about −0.25 V from a 1 nm cap, of which an unknown share reached the interface (Van Elshocht et al., Journal of Vacuum Science and Technology B 27, 209, 2009). No measured shift was compared for Pa.", "limits": "There is no silicon channel, gate metal or fixed charge, and the layer was put at the interface by hand. The potentials have no explicit long-range electrostatics. PET-MAD's energies favour large dipoles more than r²SCAN's do, so it probably exaggerates differences between layers. The slab's free faces can set its gap. The melt's height is fixed by an assumed volume for each oxide, which the added thickness mostly repeats.", "note": "This is one small glass. Its step scatters from glass to glass by 0.6 to 1.2 V, depending on the layer, so only the mean of many is a prediction. A state's shares are as our DFT code divides it among the atoms, and another division would give other shares.", "caution": "Some of these results are doubtful; see the notes after them.", "zero_of_the_shifts": "The blank only adds HfO₂ to HfO₂, which should shift nothing, yet its vacuum step lies 0.26 ± 0.05 V from that of the stack with no layer, for an unknown cause. So the zero of these shifts is unsure by about that much, and those from the blank were mostly more negative than the measured ones. This layer's mean shift is negative from the blank and positive from the stack with no layer, so the calculation doesn't show which way it moves a threshold.", "threshold_shift_of_all_cells_V": {"mean": -0.192, "standard_error": 0.068, "cells": 128, "mean_from_the_stack_with_no_layer": 0.073}, "r2SCAN": {"vacuum_step_hafnia_less_silica_eV": -0.793, "slab_gap_eV": 2.569, "highest_filled_state_shares": {"Si": 0.0, "O": 0.96, "Hf": 0.03, "Dy": 0.0, "Pa": 0.01}, "lowest_empty_state_shares": {"Si": 0.0, "O": 0.11, "Hf": 0.02, "Dy": 0.0, "Pa": 0.87}, "threshold_shift_V": -1.299, "largest_force_left_eV_per_angstrom": 0.116, "dopants": {"Dy": {"effective_coordination_number": 5.58, "oxygen_bond_angstrom": 2.286, "share_of_its_oxygens_on_Si": 0.52, "share_of_its_oxygens_on_Hf": 0.52}, "Pa": {"effective_coordination_number": 4.87, "oxygen_bond_angstrom": 2.152, "share_of_its_oxygens_on_Si": 0.24, "share_of_its_oxygens_on_Hf": 0.76}}, "Si_O_Si_bridges": 42, "oxygens_on_one_Si": 12, "O_O_bonds": 0}, "structure_from_the_learned_potentials": {"cell_angstrom": [10.5, 10.5, 30.0], "elements": "Si O Si Si Si O O O O Si O O Si O O O O O Si O O Si O O Si Si O Si O Si O O O O Si O O Si O Si O O O Si Si O Si Si Si O Si O O O Si O O O O O O O O Si O O O O O Si O O O Hf Hf Hf Hf Hf Hf O Hf O Hf O O O O O Hf Hf O O O O Hf O O O Hf O O O O O Hf O O O O Hf Hf Hf Hf O O O O O O O O Hf O Hf O O O Hf O O O O Hf O O O O Hf O Hf O O Hf O Dy O Pa Pa O O O Pa O Dy O Pa O O Dy Dy O O O O O O O O", "tags": "111101100011101111100011001001100010010001111001001111000110010000110111121221211111212122211222211112121211212212112211112112211122112222221222111111111111111111111111", "positions_angstrom": [[7.039, 8.46, 14.388], [4.568, 7.828, 11.617], [6.165, 7.934, 11.69], [2.336, 7.375, 9.764], [8.864, 7.868, 6.581], [6.763, 6.027, 18.595], [0.77, 1.43, 15.052], [5.533, 2.681, 6.918], [7.373, 4.471, 6.278], [2.384, 2.802, 9.134], [3.299, 9.587, 13.126], [9.198, 1.409, 10.037], [5.382, 5.167, 11.855], [10.433, 10.126, 8.809], [3.246, 1.709, 9.917], [9.153, 0.45, 13.865], [9.428, 7.828, 10.696], [5.68, 1.943, 10.593], [8.21, 7.506, 9.694], [9.747, 3.645, 5.63], [7.304, 3.575, 8.723], [9.928, 2.061, 6.01], [6.481, 6.359, 12.18], [9.737, 10.149, 16.3], [4.35, 5.27, 9.038], [6.373, 3.944, 7.429], [2.397, 8.737, 10.669], [0.784, 9.171, 7.797], [3.167, 4.187, 8.919], [2.349, 5.715, 12.404], [6.453, 1.517, 17.324], [6.188, 0.344, 5.9], [8.029, 0.079, 7.745], [1.421, 7.861, 8.483], [10.098, 2.609, 10.695], [2.064, 2.247, 7.671], [4.922, 0.519, 8.252], [6.152, 2.268, 12.109], [10.311, 8.581, 6.66], [8.949, 4.845, 6.411], [3.718, 6.763, 9.118], [1.378, 7.48, 16.495], [9.232, 3.954, 10.527], [8.48, 4.566, 9.255], [4.652, 0.944, 9.821], [1.906, 10.106, 7.114], [2.13, 1.106, 6.537], [8.849, 1.868, 13.193], [5.07, 1.144, 6.752], [5.334, 5.141, 7.77], [3.637, 9.177, 11.644], [10.398, 5.129, 16.176], [4.573, 10.175, 10.78], [7.849, 5.926, 9.778], [7.746, 10.481, 6.139], [3.649, 1.097, 5.954], [9.071, 6.394, 5.906], [5.243, 4.963, 10.299], [6.339, 3.914, 12.271], [9.815, 1.931, 7.639], [0.899, 1.515, 5.539], [1.87, 6.975, 13.342], [9.45, 4.824, 7.968], [9.256, 0.728, 8.578], [8.181, 7.773, 8.066], [7.981, 8.925, 5.7], [3.959, 5.378, 12.53], [7.634, 1.672, 12.194], [8.751, 1.072, 5.422], [10.364, 0.041, 14.863], [6.864, 8.24, 10.282], [1.024, 2.886, 10.013], [3.368, 1.536, 18.628], [7.103, 9.101, 24.149], [5.409, 7.951, 19.266], [8.853, 6.517, 23.05], [5.35, 1.266, 23.047], [3.666, 5.528, 20.339], [5.35, 6.515, 23.051], [0.275, 9.186, 19.45], [7.03, 4.982, 20.234], [4.016, 6.349, 18.515], [9.121, 2.285, 19.288], [3.67, 6.168, 15.892], [1.849, 10.396, 24.518], [3.885, 1.342, 15.774], [0.106, 5.109, 22.57], [1.88, 6.216, 10.862], [0.102, 9.104, 24.149], [1.85, 6.516, 23.054], [0.098, 10.358, 22.565], [0.113, 3.296, 20.381], [5.844, 4.506, 14.818], [3.599, 10.353, 22.563], [0.102, 3.852, 24.151], [7.102, 2.378, 22.759], [1.849, 2.702, 24.575], [5.487, 6.458, 20.885], [5.597, 6.035, 16.688], [5.125, 1.322, 20.836], [7.248, 2.915, 19.678], [8.853, 7.953, 24.576], [2.471, 4.272, 19.213], [5.35, 10.394, 24.52], [5.423, 2.315, 18.979], [0.102, 7.634, 22.759], [0.472, 6.143, 18.595], [8.954, 4.502, 19.006], [8.849, 10.395, 24.524], [3.766, 10.442, 20.312], [8.852, 1.266, 23.049], [3.602, 9.102, 24.148], [9.096, 5.913, 17.53], [1.851, 7.956, 24.578], [7.386, 8.663, 19.763], [0.604, 9.266, 14.177], [7.103, 10.352, 22.564], [3.6, 7.628, 22.762], [8.685, 0.362, 18.704], [2.017, 0.986, 20.902], [8.808, 6.237, 20.908], [2.122, 1.469, 16.634], [0.101, 2.386, 22.756], [1.784, 2.446, 19.612], [5.733, 7.967, 17.283], [7.102, 7.628, 22.76], [8.848, 5.144, 24.521], [0.307, 8.899, 17.454], [9.034, 1.204, 20.959], [0.572, 1.886, 18.171], [5.351, 2.702, 24.574], [3.598, 5.101, 22.568], [0.039, 5.314, 20.415], [3.723, 8.488, 20.21], [7.099, 5.102, 22.566], [3.6, 2.379, 22.76], [5.349, 5.143, 24.523], [3.6, 3.85, 24.151], [8.853, 2.703, 24.577], [1.848, 1.268, 23.046], [5.088, 4.056, 20.085], [5.352, 7.953, 24.574], [7.102, 3.85, 24.149], [1.851, 5.145, 24.53], [0.46, 3.736, 14.48], [8.491, 7.711, 14.124], [9.033, 9.574, 20.45], [7.724, 5.351, 14.079], [10.174, 2.32, 12.311], [6.874, 9.726, 15.323], [2.08, 3.557, 16.189], [5.555, 2.479, 15.555], [9.568, 5.523, 13.314], [10.236, 7.652, 12.741], [1.629, 4.39, 12.888], [2.091, 5.55, 17.137], [1.818, 6.195, 20.962], [5.311, 10.037, 18.933], [2.622, 8.489, 14.843], [7.135, 9.826, 17.422], [5.358, 1.868, 13.446], [6.192, 7.112, 14.856], [7.648, 5.394, 16.244], [6.622, 8.911, 12.863], [9.028, 7.895, 17.53], [8.621, 3.066, 14.284], [1.947, 9.978, 16.679], [5.139, 3.752, 17.294]]}, "structure_after_r2SCAN": {"cell_angstrom": [10.5, 10.5, 30.0], "elements": "Si O Si Si Si O O O O Si O O Si O O O O O Si O O Si O O Si Si O Si O Si O O O O Si O O Si O Si O O O Si Si O Si Si Si O Si O O O Si O O O O O O O O Si O O O O O Si O O O Hf Hf Hf Hf Hf Hf O Hf O Hf O O O O O Hf Hf O O O O Hf O O O Hf O O O O O Hf O O O O Hf Hf Hf Hf O O O O O O O O Hf O Hf O O O Hf O O O O Hf O O O O Hf O Hf O O Hf O Dy O Pa Pa O O O Pa O Dy O Pa O O Dy Dy O O O O O O O O", "tags": "111101100011101111100011001001100010010001111001001111000110010000110111121221211111212122211222211112121211212212112211112112211122112222221222111111111111111111111111", "positions_angstrom": [[7.133, 8.334, 14.323], [4.583, 7.766, 11.55], [6.177, 7.877, 11.677], [2.322, 7.34, 9.754], [8.864, 7.868, 6.581], [7.483, 5.648, 18.629], [0.909, 1.264, 14.819], [5.533, 2.681, 6.918], [7.373, 4.471, 6.278], [2.384, 2.802, 9.134], [3.376, 9.518, 13.109], [9.193, 1.419, 10.027], [5.446, 5.089, 11.821], [10.433, 10.126, 8.809], [3.257, 1.722, 9.926], [9.277, 0.289, 13.718], [9.509, 7.74, 10.623], [5.687, 1.875, 10.629], [8.237, 7.481, 9.679], [9.747, 3.645, 5.63], [7.304, 3.575, 8.723], [9.928, 2.061, 6.01], [6.515, 6.301, 12.15], [9.938, 9.963, 16.146], [4.35, 5.27, 9.038], [6.373, 3.944, 7.429], [2.356, 8.663, 10.72], [0.784, 9.171, 7.797], [3.167, 4.187, 8.919], [2.412, 5.563, 12.328], [7.036, 1.221, 17.302], [6.188, 0.344, 5.9], [8.029, 0.079, 7.745], [1.421, 7.861, 8.483], [10.104, 2.61, 10.675], [2.064, 2.247, 7.671], [4.922, 0.519, 8.252], [6.216, 2.192, 12.123], [10.311, 8.581, 6.66], [8.949, 4.845, 6.411], [3.718, 6.763, 9.118], [1.683, 7.323, 16.518], [9.243, 3.963, 10.524], [8.479, 4.562, 9.248], [4.644, 0.925, 9.82], [1.906, 10.106, 7.114], [2.13, 1.106, 6.537], [8.914, 1.742, 13.152], [5.07, 1.144, 6.752], [5.334, 5.141, 7.77], [3.651, 9.115, 11.615], [10.774, 4.977, 16.191], [4.533, 10.114, 10.71], [7.82, 5.915, 9.753], [7.746, 10.481, 6.139], [3.649, 1.097, 5.954], [9.071, 6.394, 5.906], [5.266, 4.911, 10.272], [6.395, 3.846, 12.261], [9.815, 1.931, 7.639], [0.899, 1.515, 5.539], [1.947, 6.762, 13.331], [9.45, 4.824, 7.968], [9.256, 0.728, 8.578], [8.181, 7.773, 8.066], [7.981, 8.925, 5.7], [4.023, 5.29, 12.498], [7.696, 1.579, 12.15], [8.751, 1.072, 5.422], [10.508, -0.143, 14.686], [6.931, 8.242, 10.316], [1.021, 2.888, 9.992], [4.12, 1.166, 18.755], [7.78, 8.672, 24.11], [6.087, 7.586, 19.282], [9.53, 6.087, 23.011], [6.028, 0.836, 23.008], [4.299, 5.131, 20.27], [6.028, 6.085, 23.012], [0.924, 8.884, 19.37], [7.683, 4.561, 20.27], [4.711, 5.96, 18.477], [9.735, 1.884, 19.268], [3.957, 5.975, 15.947], [2.527, 9.966, 24.48], [4.267, 1.314, 15.887], [0.783, 4.679, 22.532], [1.879, 6.148, 10.833], [0.779, 8.674, 24.111], [2.528, 6.086, 23.016], [0.776, 9.928, 22.527], [0.748, 2.819, 20.308], [6.131, 4.338, 14.9], [4.277, 9.923, 22.524], [0.779, 3.422, 24.113], [7.78, 1.949, 22.721], [2.526, 2.272, 24.536], [6.137, 6.034, 20.852], [5.927, 5.734, 16.7], [5.86, 0.866, 20.842], [7.899, 2.513, 19.749], [9.53, 7.523, 24.538], [2.948, 3.952, 19.119], [6.028, 9.964, 24.481], [6.067, 1.894, 19.036], [0.78, 7.204, 22.721], [0.908, 5.843, 18.582], [9.579, 4.06, 18.929], [9.527, 9.965, 24.485], [4.419, 10.062, 20.324], [9.53, 0.836, 23.01], [4.279, 8.672, 24.109], [9.434, 5.676, 17.611], [2.529, 7.526, 24.539], [8.006, 8.283, 19.861], [0.728, 9.071, 14.015], [7.781, 9.922, 22.525], [4.278, 7.198, 22.723], [9.393, -0.087, 18.656], [2.672, 0.642, 20.866], [9.481, 5.776, 20.865], [2.34, 1.344, 16.28], [0.778, 1.956, 22.718], [2.463, 2.037, 19.492], [6.414, 7.594, 17.304], [7.78, 7.199, 22.722], [9.526, 4.714, 24.482], [0.651, 8.827, 17.373], [9.666, 0.758, 20.911], [1.221, 1.516, 18.026], [6.029, 2.272, 24.535], [4.275, 4.671, 22.529], [0.713, 4.847, 20.363], [4.388, 8.104, 20.186], [7.776, 4.673, 22.527], [4.278, 1.949, 22.721], [6.027, 4.713, 24.485], [4.278, 3.42, 24.112], [9.53, 2.273, 24.538], [2.526, 0.838, 23.007], [5.686, 3.64, 20.055], [6.029, 7.523, 24.536], [7.779, 3.42, 24.11], [2.529, 4.715, 24.492], [0.565, 3.63, 14.359], [8.558, 7.597, 13.903], [9.694, 9.149, 20.445], [7.84, 5.305, 14.023], [10.204, 2.299, 12.284], [7.099, 9.568, 15.308], [2.28, 3.39, 15.936], [6.058, 2.229, 15.603], [9.749, 5.377, 13.372], [10.373, 7.494, 12.625], [1.725, 4.195, 12.712], [2.347, 5.309, 17.058], [2.461, 5.783, 20.912], [5.985, 9.658, 18.913], [2.774, 8.275, 14.752], [7.703, 9.509, 17.362], [5.509, 1.784, 13.499], [6.342, 6.951, 14.796], [8.071, 5.37, 16.129], [6.545, 8.853, 12.884], [9.496, 7.687, 17.569], [8.657, 2.88, 14.302], [2.194, 9.835, 16.33], [5.713, 3.456, 17.275]]}, "notes_on_the_results": {"known_limit": "Where our DFT code holds a lanthanide's 4f shell in the core, it uses pslibrary's PAW files with an added f projector. That projector was set by agreement with VASP, so a repeat in VASP isn't wholly independent. "}, "run_times": ["melt and quench of 2 cells with the learned potential PET-MAD, 64 runs (168 atoms): 2,068 to 5,717 s each on 4 vCPUs (AMD EPYC, Intel Xeon).", "r²SCAN relaxation in our DFT code, 128 runs (168 atoms): 324 to 1,745 s each on 16 vCPUs (AMD EPYC, Intel Xeon).", "HSE06 single point in our DFT code, 4 runs (168 atoms): 558 to 1,203 s each on 16 vCPUs (AMD EPYC, Intel Xeon)."]}